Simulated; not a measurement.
{"formula": "Ba2BiNbO6", "space_group": "C2/m", "property": "refractive index and optical absorption", "method": {"name": "r²SCAN with spin–orbit coupling, by independent particles, with the shift that would give HSE06's gap without the coupling, and without excitons, local fields or phonons", "program": "dft", "known_error": "In our tests it missed 15 measured gaps of compounds of Tl, Pb or Bi by 0.4 eV on average, mostly too low, and eight refractive indices were 4% too high."}, "notes": ["Each transition is smeared by 0.1 eV, which limits how well an onset is placed.", "The onsets share the error of HSE06's gap. In our tests on 25 oxides of early transition metals to which it gave 2 to 4 eV, HSE06 missed the measured gap, mostly an edge of absorption, by 0.4 eV on average, and was usually too wide.", "The remaining notes are on the crystal's structure and ground state.", "With spin–orbit coupling a gap in r²SCAN is usually too narrow, so it needn't be nearer the real one than the gap without."], "values": {"refractive_index_at_long_wavelengths": 2.3, "electronic_permittivity": 5.3, "refractive_index_at_589_nm": 2.43, "refractive_index_at_589_nm_by_polarisation": {"along b": 2.42, "at 9° from a": 2.43, "nearly perpendicular to the ab plane": 2.43}, "birefringence_at_long_wavelengths": 0.018, "birefringence_at_589_nm": 0.012, "abbe_number": 11, "onset_of_direct_absorption_at_1_per_μm_eV": 2.84, "onset_above_band_gap_eV": 0.12, "onset_of_direct_absorption_at_10_per_μm_eV": 3.41, "direct_absorption_at_589_nm_per_μm": 0, "efficiency_of_an_ideal_solar_cell_0.5_μm_thick_by_direct_absorption_percent": 6.5}, "structure": {"cell": {"a": 10.46, "b": 6.044, "c": 6.111, "beta": 125.28}, "sites": [["Ba", "4i", 0.2489, 0, 0.744], ["Bi", "2a", 0, 0, 0], ["Nb", "2d", 0, 0.5, 0.5], ["O", "4i", 0.271, 0, 0.2066], ["O", "8j", 0.0351, 0.2675, 0.3075]], "relaxed_in": "r²SCAN", "starting_structure": "a calculated one from the Alexandria database"}, "ground_state": {"method": "r²SCAN", "program": "dft", "energy_above_hull_meV_per_atom": 22, "magnetic_order": "none"}, "notes_on_the_results": {"notes": ["Every transition is moved up by 0.72 eV, which without the coupling would make the least direct gap 3.15 eV, as in HSE06. The coupling narrows r²SCAN's least direct gap by 0.37 eV, to 2.06 eV, which the shift makes 2.77 eV. It narrows r²SCAN's band gap by 0.37 eV, and the same change turns the 3.09 eV in HSE06 into 2.72 eV.", "The polarisations' onsets lie close together: their spread, from where one reaches 1 per μm to where all do, is 0.07 eV.", "Up to 10 eV, the mean ε₂, smoothed by 0.1 eV, has a peak of 8.4 at 6.1 eV.", "Sunlight (AM1.5G) offers 3.8 mA/cm² above the band gap of 2.72 eV, of which a film 500 nm thick on a mirror, with no reflection at its front, absorbs 2.9 by direct transitions. With only the radiative loss of a perfect absorber with that gap, a film's efficiency would be 6.5%.", "Without the coupling, by the same functional and shift, absorption would reach 1 per μm at 3.21 eV, which is 0.12 eV above its band gap of 3.09 eV; the spread between polarisations would be 0.18 eV; the index at 589 nm would be 2.35; the Abbe number would be 16.9; a film's efficiency would be 2.7%.", "The remaining notes are on the crystal's structure and ground state.", "Without spin–orbit coupling, a wide gap in r²SCAN of an oxide of Bi is typically within about 10% of the measured edge of absorption."]}, "run_times": {"this_property": ["r²SCAN single point (10 atoms, 4×4×4 k-mesh): 8 s on 4 vCPUs (Intel Xeon).", "HSE06 single point with band energies (10 atoms, 4×4×4 k-mesh, bands at 1 k-point): 15 s on 16 vCPUs (Intel Xeon).", "r²SCAN+SOC single point with band energies (10 atoms, 4×4×4 k-mesh, with a search for the band edges over many further k-points): 11 s on 16 vCPUs (Intel Xeon).", "r²SCAN+SOC single point with independent-particle optics (10 atoms, 5×5×5 k-mesh, 15×15×15 k-mesh for the optics, 182 bands): 11 min on 16 vCPUs (Intel Xeon).", "r²SCAN single point with independent-particle optics (10 atoms, 5×5×5 k-mesh, 15×15×15 k-mesh for the optics, 91 bands): 52 s on 16 vCPUs (Intel Xeon).", "r²SCAN single point with independent-particle optics (10 atoms, 5×5×5 k-mesh, 91 bands, k·p interpolation between the k-points): 42 s on 4 vCPUs (Intel Xeon).", "Together these used 3.3 vCPU-hours."]}}